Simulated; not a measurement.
{"formula": "Rh2AsO6", "space_group": "Pnnm", "property": "plasma frequency and Fermi velocity", "method": {"name": "r²SCAN", "program": "The DFT code and BoltzTraP2 26.3.1", "known_error": "In our tests on 28 metals, its plasma frequencies missed the measured ones by 13% in the median and were mostly too high, most of all in the magnets Fe and FeSn, at 1.7 and 2.6 times the measured."}, "notes": ["BoltzTraP2 interpolated the bands from 476 irreducible k-points. The sums over the Fermi surface are at 300 K, without spin–orbit coupling. The plasma frequency is Drude's, unscreened. All electrons are taken to have one mean free path λ, which isn't calculated. Correlations that make electrons heavier are left out.", "These are the figures of the magnetic order that is given, and can change much with that order.", "The remaining notes are on the crystal's structure and ground state.", "Without a U, r²SCAN can turn an insulating oxide or halide with moments into a metal.", "r²SCAN can give a metal moments that are too large, or that the real one lacks, and can choose the wrong order."], "caution": "The crystal's structure or ground state is in some doubt; see the notes after the results.", "structure": {"cell": {"a": 4.44, "b": 5.031, "c": 8.408}, "sites": [["Rh", "4e", 0, 0, 0.181], ["As", "2c", 0, 0.5, 0], ["O", "4g", 0.2131, 0.1849, 0], ["O", "8h", 0.2322, 0.6629, 0.1557]], "relaxed_in": "r²SCAN", "starting_structure": "a calculated one from the Alexandria database"}, "values": {"plasma_frequency_eV": 1.27, "rms_fermi_velocity_1e5_m_per_s": 1.21, "resistivity_times_mean_free_path_1e-16_ohm_m2": 40.4, "lowest_plasma_frequency_eV": 0.93, "highest_plasma_frequency_eV": 1.5, "resistivity_times_mean_free_path_along_best_axis_1e-16_ohm_m2": 33.2, "resistivity_times_mean_free_path_along_worst_axis_1e-16_ohm_m2": 63.6, "spin_polarisation_of_current_percent": -100}, "ground_state": {"method": "r²SCAN", "program": "dft", "energy_above_hull_meV_per_atom": 13, "magnetic_order": "ferromagnetic", "kind_of_order_is_decided_in_this_method": false}, "notes_on_the_results": {"notes": ["The plasma frequency is 1.50 eV along c, 1.31 along b and 0.93 along a, with a root mean square of 1.27.", "The resistivity times λ is 33.2 × 10⁻¹⁶ Ω m² along c, 35.3 along b and 63.6 along a, with a harmonic mean of 40.4.", "The mean plasma frequency is 0.02 eV for the majority spin and 1.26 eV for the minority spin, which add in squares. In these sums the two spins have 0.00 and 0.43 states per eV and atom. With one relaxation time, the current's spin polarisation is 100%, in favour of the minority spin.", "The remaining notes are on the crystal's structure and ground state.", "Another structure of this formula, one from Alexandria in space group P4_2/mnm, lies 13 meV per atom below the crystal.", "The magnetic order is undecided, since the lowest states are too close to rank with confidence."]}, "run_times": {"this_property": ["r²SCAN single point with band energies, 5 runs (18 atoms, 480 k-points, spin-polarised): from 20 s (bands at 80 k-points) to 60 s (bands at 320 k-points) on 16 vCPUs (AMD EPYC), summing to 3.6 min.", "BoltzTraP2, band interpolation and Boltzmann transport, 3 runs (18 atoms): from 4 s (9 bands, 80 irreducible k-points) to 5 s (10 bands, 476 irreducible k-points) on 4 vCPUs (AMD EPYC), summing to 13 s.", "Together these used 59 vCPU-minutes."]}}